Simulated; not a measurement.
{"formula": "Li10Zn4O9", "space_group": "P4_2/nmc", "property": "effective masses", "method": {"name": "r²SCAN without spin–orbit coupling or phonons, as the bare bands' conductivity masses, averaged over each edge's carriers at 300 K", "program": "The DFT code and BoltzTraP2 26.3.1", "known_error": "We have no test on bands as narrow as its holes', whose masses depend strongly on the functional, and whose real carriers often hop as small polarons, while in our tests the electrons' masses of 12 semiconductors were 8% off HSE06's."}, "notes": ["A carrier's mass is the harmonic mean over directions.", "The distance to the next band is the least at one k-point, among the states within 0.1 eV of the edge.", "The remaining notes are on the crystal's structure and ground state.", "The gap in r²SCAN is typically 20 to 30% too narrow, by our tests."], "structure": {"origin_choice": 2, "cell": {"a": 9.666, "c": 4.624}, "sites": [["Li", "4d", 0.25, 0.25, 0.0794], ["Li", "16h", 0.0627, 0.1059, 0.5389], ["Zn", "8g", 0.25, 0.5883, 0.5184], ["O", "2a", 0.75, 0.25, 0.75], ["O", "8f", 0.5765, 0.4235, 0.25], ["O", "8g", 0.25, 0.0924, 0.3191]], "relaxed_in": "r²SCAN", "starting_structure": "a calculated one from the Materials Project"}, "values": {"electron_mass_mₑ": 0.55, "electron_masses_by_direction_mₑ": {"in the ab plane": 0.59, "along c": 0.49}, "electron_density_of_states_mass_mₑ": 0.54, "effective_density_of_conduction_states_at_300_K_per_cm3": 9.9e+18, "conduction_bottom_at": "Γ", "distance_to_the_next_conduction_band_eV": 0.89, "hole_mass_mₑ": 3.3, "hole_masses_by_direction_mₑ": {"in the ab plane": 3.2, "along c": 3.4}, "hole_density_of_states_mass_mₑ": 4.5, "effective_density_of_valence_states_at_300_K_per_cm3": 2.4e+20, "valence_top_at": "Γ", "distance_to_the_next_valence_band_eV": 0.0}, "ground_state": {"method": "r²SCAN", "program": "dft", "energy_above_hull_meV_per_atom": 0, "magnetic_order": "none"}, "run_times": {"this_property": ["r²SCAN single point with band energies, 6 runs (46 atoms, 24 k-points): from 12 s (bands at 21 k-points) to 48 s (bands at 320 k-points) on 16 vCPUs (AMD EPYC), summing to 3.1 min.", "BoltzTraP2, band interpolation and Boltzmann transport (46 atoms, 9 bands, 359 irreducible k-points): 6 s on 4 vCPUs (Intel Xeon).", "Together these used 49 vCPU-minutes."]}}